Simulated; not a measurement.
{"step": "H2O* + I* → HI* + OH*", "face": "NiSi₂(111)", "about": "Part of a network of reactions for the thermal atomic layer deposition of NiSi2 on itself. The slab was cut from the crystal at rev-vdW-DF2's lattice (a = 5.437 Å), and is 10.9 Å thick, with its lowest 50% of atoms held and Si outermost. In rev-vdW-DF2 it had the lowest surface energy of 18 endings of 9 low-index faces that aren't polar, each in its smallest cell, at chemical potentials midway between those of the film's equilibria with its two neighbouring solids. In rev-vdW-DF2's tests of this slab with Cl, CO and an adatom, a finer k-mesh than the energies' moved an energy of adsorption by up to 0.02 eV (2.5%), a wider cell (where the site was the same) by 0.009 eV (1.1%), and more held layers by 0.01 eV (1.2%), where the percentages are of those energies' mean size.", "method": "Plane-wave PAW DFT in our DFT code. rev-vdW-DF2 made the structures and vibrations, from starts that learned potentials proposed, and r²SCAN+rVV10, optB88-vdW and RPBE are single points on those structures. optB88-vdW is close kin to rev-vdW-DF2, so their agreement shows little, and RPBE has no dispersion, so it binds large fragments too weakly. A star marks what is adsorbed. Each fragment is alone in its cell on a clean face, where a film that grows is crowded and rough. Energies are electronic, with no zero-point energy unless they say so. The slab is Ni36Si72, with its lowest 54 atoms held, in a cell of 1.15 nm² by 27.5 Å, with a dipole correction. Its k-mesh is 2×2 shifted for structures and 3×3 shifted for energies, which are extrapolated from a Gaussian smearing of 0.2 eV. Each energy had a search for lower electronic states. rev-vdW-DF2's also tested for a magnet, and the other methods have spin only where it found one. Wavenumbers are with the slab held still, so by the reduced mass the stretch of a bond to one of its atoms is too low, by up to about half where that atom is much the lighter. Reactants and products are each at their lowest found, and apart, from runs that aren't among those timed here. Atoms count as bonded within 1.22 times the sum of their covalent radii plus 0.1 Å, and hollows of different stacking aren't told apart.", "search": "The learned potential PET-MAD began 18 scans and 40 guesses with the bonds half made, and refined the lowest. Another learned potential climbed from 32 copies of the lowest tops. DFT tried 3 of the lowest paths, and a lower one may exist. Moves between sites and conformers are taken to be faster than the step. One calculator jumped between all these structures, which is the likely cause of any warning on its trajectory's energy.", "known_errors": ["Against 15 barriers of small molecules on Ru, Rh, Ir and NiAl, derived from measurements (three are those of functionals that match molecular beams, one of them RPBE), the mean absolute error was 0.41 eV (46% of the mean size) in rev-vdW-DF2, 0.50 (55%) in r²SCAN+rVV10, 0.35 (39%) in optB88-vdW and 0.16 (18%) in RPBE. On average rev-vdW-DF2 put the 7 from the gas 0.56 eV (77%) too low, the 5 splittings on the surface 0.29 eV (31%) too low and the 3 recombinations 0.28 eV (22%) too high. In rev-vdW-DF2, 29 differences between them of over 0.2 eV (0.87 on average) were 58% off, and 86% had the right sign. So rev-vdW-DF2 missed our pass mark (0.2 eV and 25%, with differences under 50% off and 85% right in sign). RPBE met it. Trends between faces are barely tested. No measured case had a halogen, a precursor or a large ligand, or was on Mo or a silicide.", "A random 162 steps were searched again on PET-MAD alone, about three times as hard and from another seed. In rev-vdW-DF2 its top was over 0.1 eV lower (about 14% of a typical barrier) in 24, and that much higher in 11. Only 10 of the lower ones were converged saddles that lead to the products, and those were at most 0.5 eV lower.", "As a test of the program alone, VASP made r²SCAN+rVV10 single points on the same structures for 1099 steps of smaller fragments without spin. Its barriers differed from our DFT code's by a mean 0.004 eV (0.6% of their mean size), and by at most 0.03."], "outcome": "In DFT a rough band between a minimum of the reactants and one of the products showed no saddle above both, so the top is the highest minimum on it.", "top_above_the_reactants_eV": {"rev-vdW-DF2": 0.17, "r²SCAN+rVV10": 0.23, "optB88-vdW": 0.12, "RPBE": 0.17, "range": "0.11 eV, 64% of their mean size (0.11 eV without RPBE)"}, "reaction_energy_eV": {"rev-vdW-DF2": 0.23, "r²SCAN+rVV10": 0.29, "optB88-vdW": 0.17, "RPBE": 0.18, "range": "0.12 eV, 55% of their mean size (0.12 eV without RPBE)", "signs": "agree"}, "rates": {"about": "By transition-state theory, at kT/h over the highest in free energy of the top and the two sides, with no tunnelling, diffusion or count of equivalent paths. Where two fragments meet, a constant is per site, and is to be multiplied by both coverages. The adsorbate's atoms vibrate harmonically on a rigid slab, with imaginary modes and those under 50 cm⁻¹ raised to that, which understates the entropy of what is loosely bound.", "°C": [200, 300, 400], "forward": {"rev-vdW-DF2_zero_point_change_to_the_top_eV": -0.12, "rev-vdW-DF2_prefactor_over_the_top_at_300_°C_per_s": "4.4e+12", "log10_rate_constant_per_s": {"rev-vdW-DF2": [12.0, 12.2, 12.3], "r²SCAN+rVV10": [11.4, 11.7, 11.9], "optB88-vdW": [12.5, 12.6, 12.7], "RPBE": [12.1, 12.2, 12.4], "range": [1.1, 0.9, 0.8], "range_without_RPBE": [1.1, 0.9, 0.8]}}, "backward": {"rev-vdW-DF2_zero_point_change_to_the_top_eV": 0.02, "rev-vdW-DF2_prefactor_over_the_top_at_300_°C_per_s": "2.7e+12", "log10_rate_constant_per_s": {"rev-vdW-DF2": [12.8, 12.8, 12.8], "r²SCAN+rVV10": [12.9, 12.8, 12.8], "optB88-vdW": [12.7, 12.7, 12.7], "RPBE": [12.4, 12.4, 12.5], "range": [0.5, 0.4, 0.3], "range_without_RPBE": [0.2, 0.1, 0.1]}}}, "in_rev-vdW-DF2": {"apart": {"H2O*": "O to 1 Si", "I*": "I to 1 Si", "HI*": "no bond to the slab", "OH*": "O to 1 Si"}, "along_the_path": {"before": {"eV_against_the_top_on_the_structures_mesh": -0.41, "parting_O1–H2_Å": 1.01, "forming_H2–I4_Å": 2.46, "bonded": "O to 1 Si; I to 1 Si"}, "top": {"eV_against_the_top_on_the_structures_mesh": 0.0, "parting_O1–H2_Å": 1.79, "forming_H2–I4_Å": 1.67, "bonded": "O to 1 Si"}, "after": {"eV_against_the_top_on_the_structures_mesh": 0.0, "parting_O1–H2_Å": 1.79, "forming_H2–I4_Å": 1.67, "bonded": "O to 1 Si"}}, "at_the_top": {"bonds_to_the_slab_Å": {"O1–Si(s)": [1.7]}, "own_bonds_Å": {"O1–H3": 0.98, "H2–I4": 1.67}, "bader_charge_e": -0.74, "bader_charges_e": {"O1": -1.36, "H2": 0.09, "H3": 0.57, "I4": -0.05}, "work_function_eV": {"clean": 4.74, "with_it": 4.62}, "largest_move_of_a_slab_atom_Å": 0.05, "wavenumbers_cm-1": "11 27 35 107 164 211 423 533 589 857 1787 3637", "structure_Å": "O1 0.00 0.00 1.73; H2 0.73 -1.39 2.59; H3 0.15 0.84 2.20; I4 1.45 -2.73 3.27; Si(s) -0.01 0.10 0.04"}}, "notes": ["In rev-vdW-DF2, r²SCAN+rVV10, optB88-vdW the top lies below the reactants or the products, so the barrier is only the rise to the higher of those."], "notes_on_the_results": {"doubts": ["The minimum just before the top, with the reactants side by side, lies 0.22 eV below them apart, so the barrier from there is that much higher."]}, "run_times": ["a search for a fragment's poses with the learned potential PET-MAD (111 atoms): 427 s on 16 vCPUs (AMD EPYC).", "a search for a step's saddles with the learned potential PET-MAD (112 atoms): 2,217 s on 16 vCPUs (AMD EPYC).", "rev-vdW-DF2 search for a saddle and its ends in our DFT code, with the learned potential PET-MAD choosing the steps, 2 runs (112 atoms): 557 to 2,888 s each on 16 vCPUs (AMD EPYC, Intel Xeon).", "rev-vdW-DF2 relaxation of a slab in our DFT code (108 atoms): 33 s on 16 vCPUs (AMD EPYC).", "rev-vdW-DF2 single point on a slab in our DFT code, with a search for lower electronic states, 3 runs (108 to 112 atoms): 26 to 1,153 s each on 16 vCPUs (AMD EPYC, Intel Xeon).", "r²SCAN+rVV10 single point on a slab in our DFT code, with a search for lower electronic states, 2 runs (108 to 112 atoms): 128 to 194 s each on 16 vCPUs (AMD EPYC).", "optB88-vdW single point on a slab in our DFT code, with a search for lower electronic states, 2 runs (108 to 112 atoms): 47 to 127 s each on 16 vCPUs (AMD EPYC).", "RPBE single point on a slab in our DFT code, with a search for lower electronic states, 2 runs (108 to 112 atoms): 45 to 104 s each on 16 vCPUs (AMD EPYC).", "searches for saddles and their ends with a learned potential, and not DFT (112 atoms): 23 s on one shared H100.", "rev-vdW-DF2 force constants of an adsorbate by finite differences in our DFT code (112 atoms): 598 s on 16 vCPUs (AMD EPYC)."]}